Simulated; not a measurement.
{"formula": "TiMoGe4", "space_group": "Cmmm", "property": "relaxed structure and formation energy", "method": {"name": "r²SCAN", "program": "dft", "known_error": "On alloys and other crystals with few anions or none in our tests, it missed measured formation enthalpies by 0.05 eV per atom and volumes by 1.5% on average. Its competing phases and elements may have used any of our builds. Put on one zero, their energies agreed within 0.13 meV per atom in nine of ten, but about one magnetic run in fifty ended in another state."}, "notes": ["A learned potential took the relaxation's first steps, and DFT finished it. No distortion of lower symmetry was looked for, except any that an order of spins or orbitals brings, so the crystal may be unstable against one.", "The hull is built from a list of measured and predicted phases of these elements, in the same method. Most of those were relaxed by a learned potential and then loosely by DFT, which in a few left the potential's cell as it was.", "In our tests the cohesive energies of 22 transition metals missed by 0.4 eV per atom on average, and a compound carries its elements' errors in proportion.", "The states at the Fermi level are averaged over about 0.1 eV.", "A label such as Ge1 counts that element's sites, in the structure's order.", "The formation energy is relative to ω-Ti (lower in r²SCAN than its usual form), bcc Mo and diamond Ge.", "Our list of phases has no other structure of this formula, so none was compared."], "structure": {"cell": {"a": 4.732, "b": 8.318, "c": 4.701}, "sites": [["Ti", "2a", 0, 0, 0], ["Mo", "2c", 0.5, 0, 0.5], ["Ge", "4i", 0, 0.3353, 0], ["Ge", "4j", 0, 0.1615, 0.5]], "relaxed_in": "r²SCAN", "before_relaxation": {"source": "a calculated one from the Alexandria database", "space_group": "Cmmm", "cell": {"a": 4.755, "b": 8.425, "c": 4.718}, "sites": [["Ti", "2a", 0, 0, 0], ["Mo", "2c", 0.5, 0, 0.5], ["Ge", "4i", 0, 0.3357, 0], ["Ge", "4j", 0, 0.161, 0.5]]}}, "values": {"formation_energy_eV_per_atom": -0.17, "energy_above_hull_meV_per_atom": 123, "cohesive_energy_eV_per_atom": 4.48, "band_gap_eV": 0.0, "states_at_fermi_level_per_eV_per_atom": 0.38, "unenhanced_sommerfeld_coefficient_mJ_per_K2_per_mol_of_atoms": 0.89, "density_g_per_cm3": 7.79, "volume_Å3_per_atom": 15.42, "magnetic_order": "none", "dimensions_of_bonding": 3, "is_polar": false, "nearest_neighbours_Å": {"Ge–Ge": 2.69, "Ti–Ge": 2.71, "Mo–Ge": 2.72}, "neighbours": {"Ti": "10 Ge (4 at 2.71, 4 at 2.73 and 2 at 2.79 Å) and 4 Mo at 3.34 Å", "Mo": "10 Ge (8 at 2.72 and 2 at 2.82 Å) and 4 Ti at 3.34 Å", "Ge1": "2 Mo at 2.72 Å, 3 Ti (2 at 2.73 and 1 at 2.79 Å) and 5 Ge (1 at 2.74 and 4 at 2.76 Å)", "Ge2": "5 Ge (1 at 2.69, 2 at 2.76 and 2 at 2.79 Å), 2 Ti at 2.71 Å and 3 Mo (2 at 2.72 and 1 at 2.82 Å)"}, "lowest_mixture_of_other_formulas": [{"formula": "MoGe2", "space_group": "Pnma", "share_of_atoms": 0.5, "formation_energy_eV_per_atom": -0.144, "structure_is_from": "the Materials Project"}, {"formula": "Ti5Ge4", "space_group": "Pnma", "share_of_atoms": 0.3, "formation_energy_eV_per_atom": -0.737, "structure_is_from": "the Materials Project"}, {"formula": "Ge", "share_of_atoms": 0.2}], "energy_above_that_mixture_meV_per_atom": 123}, "notes_on_the_results": {"notes": ["No lower state came from starting with parallel or opposed spins."]}, "run_times": {"relaxation_and_ground_state": ["The learned potential PET-MAD, first guess at the structure, which DFT may not use (6 atoms): 8 s on 4 vCPUs (AMD EPYC).", "r²SCAN single point, 10 runs: from 6 s (6 atoms, 360 k-points, light settings) to 20 s (12 atoms, 180 k-points, spin-polarised, light settings) on 4 vCPUs (Intel Xeon), summing to 2.0 min.", "r²SCAN single point, 2 runs (12 atoms, 192 k-points, spin-polarised, light settings): 19 to 22 s each on 16 vCPUs (Intel Xeon).", "r²SCAN relaxation (6 atoms, 448 k-points, 5 steps): 17 s on 4 vCPUs (Intel Xeon).", "r²SCAN single point with band energies (6 atoms, 560 k-points, bands at 386 k-points): 12 s on 16 vCPUs (Intel Xeon).", "Together these used 24 vCPU-minutes."]}}